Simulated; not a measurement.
{"formula": "SrF2", "space_group": "Fm-3m", "property": "lattice thermal conductivity", "of": {"temperature_K": 300}, "method": {"name": "the phonons' Boltzmann equation with three-phonon, four-phonon and isotope scattering, and wave-like tunnelling between branches, on forces from r²SCAN", "program": "The DFT code, phono3py 4.13 and FourPhonon 1.3, with our own scripts for the force constants", "known_error": "In our test of r²SCAN near 300 K on 44 crystals that are bonded in three dimensions, it lay typically 13% above single crystals' measured values and 50% above polycrystals', and one in ten was off by a factor of 2."}, "notes": ["The conductivity is a mean over directions, for the perfect lattice as it is at 0 K, whether or not that survives to this temperature.", "The force constants were fitted to the forces in 70 randomly displaced supercells, with Born charges found by perturbation theory with r²SCAN.", "The strongest bonds set the cubic forces' share, which says little of a loosely held atom.", "The carriers' medians are weighted by the heat that each mode carries, and that of the free path needn't be the product of the other two. These medians follow whichever modes still carry the heat, so more scattering can raise them.", "Branches are counted from the lowest at each wavevector.", "The phonons' mesh has 4,913 wavevectors, and a listed mode's share of the heat is that of all its equivalent wavevectors together. The modes nearest Γ also stand for the longer waves that the mesh misses, so their shares, and those of the lowest frequencies, depend on the mesh.", "Tunnelling between branches is in the conductivity, and is left out of the shares of the heat and of the medians.", "The grains' walls are taken to scatter every phonon.", "Wavevectors q are in the reciprocal axes of the conventional cell.", "The remaining notes are on the crystal's structure and ground state.", "The gap of a halide in r²SCAN is typically 25 to 35% too narrow, by our tests."], "structure": {"cell": {"a": 5.791}, "sites": [["Sr", "4a", 0, 0, 0], ["F", "8c", 0.25, 0.25, 0.25]], "relaxed_in": "r²SCAN", "starting_structure": "a measured one from the Crystallography Open Database"}, "values": {"conductivity_W_per_m_K": 10, "isotopically_pure_conductivity_W_per_m_K": 10, "conductivity_in_100_nm_grains_W_per_m_K": 6.8, "frequency_below_which_heat_is_carried_in_100_nm_grains_cm-1": {"50%": 108, "90%": 237}, "percent_of_heat_by_the_lowest_three_branches_in_100_nm_grains": 75, "lattice_thermal_diffusivity_mm2_per_s": 4.3, "isochoric_heat_capacity_MJ_per_m3_K": 2.32, "heat_carriers": {"median_free_path_nm": 21, "median_speed_km_per_s": 2.8, "median_lifetime_ps": 7.1, "percent_of_heat_capacity_that_carries_half_the_heat": 2.3}, "frequency_below_which_heat_is_carried_cm-1": {"50%": 77, "90%": 226}, "percent_of_heat_by_frequency_cm-1": {"0 to 25": 10, "25 to 50": 23, "50 to 75": 15, "75 to 100": 12, "100 to 125": 11, "125 to 150": 6, "150 to 175": 4, "175 to 200": 2, "200 to 225": 6, "225 to 250": 6, "over 250": 4}, "percent_of_heat_by_branch": {"1": 22, "2": 32, "3": 29, "4": 3, "5": 5, "6": 6, "7 to 9": 3}, "modes_that_carry_the_most_heat": [{"branch": 3, "at": "q = (2/17, 0, 0)", "equivalent_wavevectors": 6, "frequency_cm-1": 37, "speed_km_per_s": 5.3, "lifetime_ps": 92, "percent_of_heat": 4.8}, {"branch": 2, "at": "q = (1/17, 1/17, 1/17)", "equivalent_wavevectors": 8, "frequency_cm-1": 17, "speed_km_per_s": 2.9, "lifetime_ps": 190, "percent_of_heat": 4.2}, {"branch": 1, "at": "q = (1/17, 1/17, 1/17)", "equivalent_wavevectors": 8, "frequency_cm-1": 17, "speed_km_per_s": 2.9, "lifetime_ps": 190, "percent_of_heat": 4.2}, {"branch": 3, "at": "q = (1/17, 1/17, 1/17)", "equivalent_wavevectors": 8, "frequency_cm-1": 31, "speed_km_per_s": 5.2, "lifetime_ps": 52, "percent_of_heat": 3.6}, {"branch": 2, "at": "q = (2/17, 2/17, 0)", "equivalent_wavevectors": 12, "frequency_cm-1": 29, "speed_km_per_s": 2.9, "lifetime_ps": 140, "percent_of_heat": 3.6}, {"branch": 3, "at": "q = (3/17, 1/17, 1/17)", "equivalent_wavevectors": 24, "frequency_cm-1": 59, "speed_km_per_s": 5.1, "lifetime_ps": 21, "percent_of_heat": 3.1}, {"branch": 3, "at": "q = (2/17, 2/17, 0)", "equivalent_wavevectors": 12, "frequency_cm-1": 50, "speed_km_per_s": 5.1, "lifetime_ps": 23, "percent_of_heat": 1.9}, {"branch": 2, "at": "q = (3/17, 3/17, 1/17)", "equivalent_wavevectors": 24, "frequency_cm-1": 43, "speed_km_per_s": 2.7, "lifetime_ps": 45, "percent_of_heat": 1.6}], "heat_capacity_weighted_anharmonic_linewidth_percent_of_frequency": 2.3, "cubic_forces_at_classical_thermal_displacements_percent_of_harmonic": 21, "four_phonon_percent_of_heat_carrying_phonons_scattering": 9, "tunnelling_percent_of_conductivity": 2}, "measured": ["The measured thermal conductivity of the lattice is 9.3 W/(m K), at 300 K, on a crystal (quoted by Karimov et al., 2019).", "Defects scatter too, so a real sample's value tends to lie below a perfect crystal's.", "Measured: thermal conductivity 0.1 W/(cm K), or 10 W/(m K).", "Measured: thermal conductivity 0.1 W/(cm K).", "Measured: thermal conductivity 8.3 W/(m K) (cubic, single crystal, 300 K)."], "ground_state": {"method": "r²SCAN", "program": "dft", "energy_above_hull_meV_per_atom": 0, "magnetic_order": "none"}, "notes_on_the_results": {"notes": ["The conductivity would be 12% higher without four-phonon scattering, and 4% lower in the relaxation-time approximation.", "Our own correction for the longest sound waves, which phono3py's mesh samples poorly, gives 9% of the conductivity.", "Tunnelling isn't calculated again for the mean values without four-phonon scattering, with one isotope of each element and in grains, but is held at 0.25 W/(m K).", "By the fitted force constants, the lowest optical mode at Γ is 221 cm⁻¹, with 70% of its kinetic energy on F and 30% on Sr; and the lowest mode of the waves that double the cell, at L, is 94 cm⁻¹, moving the atoms mostly across the wavevector, with 86% of its kinetic energy on Sr and 14% on F.", "A separate calculation of its harmonic spectrum, by frozen waves, found no imaginary mode at its own wavevectors."]}, "run_times": {"this_property": ["Drawing of randomly displaced supercells: 1 s on 4 vCPUs (Intel Xeon).", "r²SCAN single point, 74 runs: from 5 s (18 atoms, 2×2×2 k-mesh) to 15 s (30 atoms, 12 k-points) on 4 vCPUs (AMD EPYC), summing to 11 min.", "r²SCAN DFPT permittivity and Born charges with their ground state (3 atoms, 6×6×6 k-mesh, further k-points of its own for the field's response): 7 s on 4 vCPUs (AMD EPYC).", "phono3py and FourPhonon, phonon Boltzmann transport with three-phonon scattering and randomly sampled four-phonon processes, after a fit of force constants to given forces (3 atoms, 4,913 three-phonon q-points): 86 s on 16 vCPUs (Intel Xeon).", "Together these used 67 vCPU-minutes."]}}